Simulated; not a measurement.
{"formula": "KHg2AlSe4", "space_group": "I222", "property": "relaxed structure and formation energy", "method": {"name": "r²SCAN+rVV10", "program": "dft"}, "notes": ["A learned potential took the relaxation's first steps, and DFT finished it. No distortion of lower symmetry was looked for, except any that an order of spins or orbitals brings, so the crystal may be unstable against one.", "The values with spin–orbit coupling rest on a further run, with no atom moved. All the others leave it out.", "The hull is built from a list of measured and predicted phases of these elements, in the same method. Most of those were relaxed by a learned potential and then loosely by DFT, which in a few left the potential's cell as it was.", "Our list of phases has no other structure of this formula, so none was compared.", "The gap in r²SCAN+rVV10 is typically 20 to 30% too narrow, by our tests."], "values": {"formation_energy_eV_per_atom": -0.771, "energy_above_hull_meV_per_atom": 26, "cohesive_energy_eV_per_atom": 2.89, "band_gap_eV": 1.33, "gap_is_direct": false, "least_direct_gap_eV": 1.61, "density_g_per_cm3": 5.69, "volume_Å3_per_atom": 28.57, "magnetic_order": "none", "formation_energy_with_spin_orbit_eV_per_atom": -0.775, "band_gap_with_spin_orbit_eV": 1.31, "least_direct_gap_with_spin_orbit_eV": 1.56, "dimensions_of_bonding": 3, "is_polar": false, "nearest_neighbours_Å": {"Al–Se": 2.4, "Hg–Se": 2.49, "K–Se": 3.48}, "neighbours": {"K": "8 Se (4 at 3.48 and 4 at 3.55 Å) [KSe₈ triangular dodecahedron]", "Hg": "4 Se (2 at 2.49 and 2 at 3.17 Å, the nearest two 170° apart) and 1 Hg at 3.10 Å [HgSe₄, with angles of 85, 99, 128 and 170°]", "Al": "4 Se at 2.40 Å [AlSe₄ tetrahedron, angles 105 to 112°]", "Se": "1 Al at 2.40 Å, 2 Hg at 2.49 and 3.17 Å and 2 K at 3.48 and 3.55 Å"}, "shortest_distances_of_other_pairs_Å": {"Hg–Al": 3.71}, "lowest_mixture_of_other_formulas": [{"formula": "HgSe", "space_group": "P3_221", "share_of_atoms": 0.5, "formation_energy_eV_per_atom": -0.254, "structure_is_from": "the Materials Project"}, {"formula": "KAlSe2", "space_group": "C2/c", "share_of_atoms": 0.5, "formation_energy_eV_per_atom": -1.342, "structure_is_from": "the Materials Project"}], "energy_above_that_mixture_meV_per_atom": 26}, "structure": {"cell": {"a": 6.74, "b": 7.927, "c": 8.554}, "sites": [["K", "2a", 0, 0, 0], ["Hg", "4j", 0, 0.5, 0.1815], ["Al", "2c", 0, 0, 0.5], ["Se", "8k", 0.2018, 0.1839, 0.3435]], "relaxed_in": "r²SCAN+rVV10", "before_relaxation": {"source": "a calculated one from the Alexandria database", "space_group": "I222", "cell": {"a": 6.772, "b": 8.11, "c": 8.99}, "sites": [["K", "2a", 0, 0, 0], ["Hg", "4j", 0, 0.5, 0.1784], ["Al", "2c", 0, 0, 0.5], ["Se", "8k", 0.1997, 0.1818, 0.3472]]}}, "notes_on_the_results": {"notes": ["Through its 4 Se, Hg shares corners with 4 Hg (Hg–Se–Hg 140°) and 4 Al. Through its 4 Se, Al shares corners with 8 Hg. That count leaves out K.", "The formation energy is relative to bcc K, solid Hg, fcc Al and trigonal Se.", "The HgSe in the mixture lies 24 meV per atom below its usual form, which is in space group F-43m (COD 9000047).", "No moments survive from a start with parallel spins.", "The band gap is indirect, from the zone-boundary point k = (0, 0, 1) to Γ. The least direct gap lies at Γ. Here k is in the reciprocal axes of the conventional cell."], "on_the_method": {"known_error": "On compounds with a large volume per atom in our tests, it missed measured formation enthalpies by 0.06 eV per atom and volumes by 1.7% on average. Its competing phases and elements may have used any of our builds. Put on one zero, their energies agreed within 0.13 meV per atom in nine of ten, but about one magnetic run in fifty ended in another state."}}, "run_times": {"relaxation_and_ground_state": ["The learned potential PET-MAD, first guess at the structure, which DFT may not use (8 atoms): 14 s on 4 vCPUs (AMD EPYC).", "r²SCAN+rVV10 single point, 3 runs (8 atoms): from 11 s (3×3×3 k-mesh) to 38 s (192 k-points) on 4 vCPUs (Intel Xeon), summing to 70 s.", "r²SCAN+rVV10 relaxation (8 atoms, 45 k-points, 6 steps): 29 s on 4 vCPUs (Intel Xeon).", "r²SCAN+rVV10 single point with band energies, 2 runs (8 atoms, 45 k-points): 16 s (bands at 8 k-points) and 31 s (bands at 51 k-points) on 4 vCPUs (Intel Xeon).", "r²SCAN+rVV10+SOC single point with band energies (8 atoms, 3×3×3 k-mesh, bands at 11 k-points): 13 s on 16 vCPUs (Intel Xeon).", "Together these used 14 vCPU-minutes."]}}